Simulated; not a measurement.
{"formula": "Mn2Rh4GaAl", "space_group": "P4/mmm", "property": "electric field gradients and quadrupole couplings", "method": {"name": "r²SCAN", "program": "dft", "known_error": "In our tests on 74 crystals, none a known magnet or with a U, 83 quadrupole couplings lay typically 10% from the measured ones, but small ones can be far off, and in four salts with nearly degenerate d orbitals Fe's Mössbauer splittings were mostly 1.6 to 3 times too large."}, "notes": ["The gradients are for atoms at rest. Vzz is the tensor's principal value of largest size. A coupling is the size of eQVzz/h, for the isotope's tabulated quadrupole moment Q (Stone, IAEA, INDC(NDS)-0833, 2021). A site's number counts its element's sites in the structure's order.", "The remaining notes are on the crystal's structure and ground state.", "r²SCAN can give a metal moments that are too large, or that the real one lacks, and can choose the wrong order."], "caution": "Some of these results are doubtful; see the notes after them.", "structure": {"cell": {"a": 4.255, "c": 6.022}, "sites": [["Mn", "1a", 0, 0, 0], ["Mn", "1d", 0.5, 0.5, 0.5], ["Rh", "4i", 0, 0.5, 0.2488], ["Ga", "1b", 0, 0, 0.5], ["Al", "1c", 0.5, 0.5, 0]], "relaxed_in": "r²SCAN", "starting_structure": "a calculated one from the Open Quantum Materials Database"}, "values": {"sites": {"Mn1": {"Vzz_1e21_V_per_m2": 0.66, "asymmetry": 0.32, "isotope": "55Mn", "quadrupole_coupling_size_MHz": 5.29, "highest_NQR_line_MHz": 1.56}, "Mn2": {"Vzz_1e21_V_per_m2": -0.66, "asymmetry": 0.18, "isotope": "55Mn", "quadrupole_coupling_size_MHz": 5.24, "highest_NQR_line_MHz": 1.56}, "Rh": {"Vzz_1e21_V_per_m2": 0.52, "asymmetry": 0.57}, "Ga": {"Vzz_1e21_V_per_m2": 0.4, "asymmetry": 0.18, "isotope": "69Ga", "quadrupole_coupling_size_MHz": 1.66, "highest_NQR_line_MHz": 0.835}, "Al": {"Vzz_1e21_V_per_m2": 0.13, "asymmetry": 0.47, "Vzz_axis": "towards a neighbouring Rh", "isotope": "27Al", "quadrupole_coupling_size_MHz": 0.447, "highest_NQR_line_MHz": 0.129}}}, "ground_state": {"method": "r²SCAN", "program": "dft", "energy_above_hull_meV_per_atom": 0, "magnetic_order": "antiferromagnetic"}, "notes_on_the_results": {"notes": ["By Löwdin's projections, Al's p orbital along the axis of Vzz holds 0.80 electrons, and the two across it 0.80 each on average. These counts move charge from anions to cations, so they compare only between sites with like neighbours, and to about 0.03 electron. In our tests an imbalance of under 0.2 electron followed the gradient poorly.", "At Mn1, Mn2, Rh and Ga, a coarser mesh of k-points may change the gradient by up to a quarter, or by 0.04 × 10²¹ V/m² where it is small.", "The gradients are those of the magnetic state, whose order, uneven filling of the orbitals or slight distortion can give a site a gradient or an asymmetry that the structure's symmetry forbids. Where it makes a site's atoms differ, the largest is given. Vzz runs from −0.29 to +0.52 at Rh. An NQR line leaves out the hyperfine field of that order, which would split it.", "The remaining notes are on the crystal's structure and ground state.", "In its magnetic order, a distortion strains the crystal by up to 0.2%, which is averaged out in the structure that is given."]}, "run_times": {"this_property": ["r²SCAN single point with electric field gradients, 2 runs (16 atoms, spin-polarised): 32 s (384 k-points) and 72 s (864 k-points) on 16 vCPUs (AMD EPYC).", "r²SCAN single point (16 atoms, 384 k-points, spin-polarised): 54 s on 16 vCPUs (AMD EPYC).", "Together these used 42 vCPU-minutes."]}}